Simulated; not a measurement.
{"formula": "Cs8At3Br4", "space_group": "C2/m", "property": "band gap", "method": {"name": "HSE06, without phonons or spin–orbit coupling", "program": "dft", "known_error": "In our tests HSE06 left no gap in two magnets that are measured to have one of about 1 eV or more."}, "notes": ["The calculation keeps the crystal's symmetry, so it could miss a gap that needs orbitals or charges to order, or atoms to pair.", "The remaining notes are on the crystal's structure and ground state.", "Nearly all the compounds of At from which the hull is built are copies of like elements' compounds, so a missing competing phase is likelier than usual.", "Spin–orbit coupling, left out unless a result names it, is strong in At. In our r²SCAN tests it raised four astatides' formation energies by 0.2 eV per At atom, lowered KAtF₄'s by as much, and narrowed the astatides' gaps by up to 0.9 eV.", "r²SCAN+rVV10 can give a metal moments that are too large, or that the real one lacks, and can choose the wrong order."], "caution": "The crystal's structure or ground state is in some doubt; see the notes after the results.", "values": {"band_gap_eV": 0.0}, "structure": {"cell": {"a": 15.092, "b": 15.068, "c": 10.643, "beta": 134.97}, "sites": [["Cs", "4g", 0, 0.2582, 0], ["Cs", "4h", 0, 0.2549, 0.5], ["Cs", "4i", 0.2654, 0, 0.5173], ["Cs", "4i", 0.2616, 0, 0.0081], ["At", "2a", 0, 0, 0], ["At", "4f", 0.25, 0.25, 0.5], ["Br", "2b", 0, 0.5, 0], ["Br", "2d", 0, 0.5, 0.5], ["Br", "4e", 0.25, 0.25, 0]], "relaxed_in": "r²SCAN+rVV10", "starting_structure": "a guess, made by putting other elements into another crystal's structure, with its cell estimated from like compounds, by learned potentials and a fit to DFT's volumes"}, "ground_state": {"method": "r²SCAN+rVV10", "program": "dft", "energy_above_hull_meV_per_atom": 72, "band_gap_eV": 0.0, "band_gap_with_spin_orbit_eV": 0.0, "magnetic_order": "ferromagnetic", "kind_of_order_is_decided_in_this_method": false}, "notes_on_the_results": {"notes": ["The bands touch, cross or nearly do, so any gap is under 0.05 eV.", "The band edges aren't followed once the gap has closed, so how far the bands overlap or have crossed is unknown.", "It isn't counted as a half-metal in HSE06: the majority spin has a gap of 1.09 eV, but the Fermi level lies at or beyond its lower edge.", "The remaining notes are on the crystal's structure and ground state.", "The magnetic order is undecided, since a rougher run with opposed spins, which are slight within the atomic spheres, ended near or below parallel spins and wasn't followed up.", "The ground state's bands, in r²SCAN+rVV10, touch or overlap only slightly, and that functional can close a real gap."]}, "run_times": {"this_property": ["HSE06 single point with band energies (15 atoms, 2×2×2 k-mesh, bands at 1 k-point, spin-polarised): 50 s on 32 vCPUs (Intel Xeon)."]}}